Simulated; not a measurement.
{"formula": "CdS", "space_group": "F-43m", "property": "relaxed structure and ground state", "method": {"name": "HSEsol", "program": "dft", "in_general": "The crystal is relaxed with density functional theory in a plane-wave PAW code, using HSEsol, a hybrid of PBEsol with a quarter of exact exchange at short range, with spin. DFT starts from a learned potential's guess (PET-MAD or PET-OMat) where that lies near the starting structure, and from the starting structure too where the guess goes far. A few collinear magnetic orders are tried wherever a moment survives, and the relaxation keeps the starting symmetry unless such an order lowers it. All this is at 0 K, for perfectly ordered crystals, without zero-point energy, spin–orbit coupling, a Hubbard U or long-range dispersion forces. Here r²SCAN relaxes each crystal first and searches its magnetic orders. HSEsol then relaxes it again on a coarser k-mesh, and its energy is corrected to the usual mesh by the change that r²SCAN shows between the two. In HSE06, where we tested it, that leaves an error of about 2 meV per atom in an insulator, and up to 20 in a metal. Where both functionals give a crystal no moments and a gap of over 0.15 eV, and r²SCAN shows that the coarser mesh displaces its structure, that is corrected in the same way.", "caveats": ["HSEsol keeps HSE06's screening length, which HSE06's authors chose partly by its agreement with 13 solids' measured band gaps, and this crystal may have been among them."]}, "structure": {"cell": {"a": 5.818}, "sites": [["Cd", "4a", 0, 0, 0], ["S", "4c", 0.25, 0.25, 0.25]], "relaxed_in": "HSEsol", "starting_structure": "a measured one from the Crystallography Open Database", "before_relaxation": {"space_group": "F-43m", "cell": {"a": 5.81}, "sites": [["Cd", "4a", 0, 0, 0], ["S", "4c", 0.25, 0.25, 0.25]]}}, "values": {"volume_Å3_per_atom": 24.61, "density_g_per_cm3": 4.87, "formation_energy_eV_per_atom": -0.757, "band_gap_eV": 2.03, "least_direct_gap_eV": 2.03, "magnetic_order": "none"}, "measured": ["Measured at an unlisted temperature: a = 5.810 Å (Angewandte Chemie (German Edition) 46, 538, 1933; COD 1011251). Cells that old were often given in kX units, and so may be 0.2% too short. The relaxed volume is 0.4% larger."], "notes_on_the_results": {"notes": ["Relaxed CdS: space group F-43m, 2 atoms in the primitive cell, 24.61 Å³ per atom, 4.87 g/cm³", "Neighbours: Cd has 4 S at 2.52 Å [CdS₄ tetrahedron]. S has 4 Cd at 2.52 Å.", "Formation energy: −0.757 eV per atom, from hcp Cd (space group P6_3/mmc) and orthorhombic S₈ (space group Fddd).", "Magnetism: no moments.", "r²SCAN had relaxed the crystal to 25.39 Å³ per atom.", "Band gap (HSEsol): 2.03 eV, direct, at Γ. On this structure r²SCAN's gap is 1.61 eV, and direct."]}, "run_times": {"this_calculation": ["r²SCAN single point, 4 runs (2 atoms): from 2 s to 4 s (both of those: 9×9×9 k-mesh) on 4 vCPUs, summing to 11 s.", "r²SCAN relaxation (2 atoms, 6×6×6 k-mesh, 3 steps): 2 s on 4 vCPUs (AMD EPYC).", "HSEsol relaxation (2 atoms, 5×5×5 k-mesh, 4 steps): 16 s on 16 vCPUs (AMD EPYC).", "r²SCAN single point with band energies, 2 runs (2 atoms, 6×6×6 k-mesh): 1 s (bands at 2 k-points) and 2 s (bands at 45 k-points) on 4 vCPUs (Intel Xeon).", "HSEsol single point (2 atoms, 6×6×6 k-mesh): 4 s on 16 vCPUs (AMD EPYC).", "Together these used 6.4 vCPU-minutes."]}}